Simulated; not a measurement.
{"formula": "BaYMg17", "space_group": "R3m", "property": "electric field gradients and quadrupole couplings", "method": {"name": "r²SCAN", "program": "dft", "known_error": "In our tests on 74 crystals, 83 quadrupole couplings of various elements lay typically 10% from the measured ones, and within 25% four times in five, though small ones can be far off."}, "notes": ["The gradients are for atoms at rest. Vzz is the tensor's principal value of largest size. A coupling is the size of eQVzz/h, for the isotope's tabulated quadrupole moment Q (Stone, IAEA, INDC(NDS)-0833, 2021). A site's number counts its element's sites in the structure's order."], "caution": "Some of these results are doubtful; see the notes after them.", "structure": {"cell": {"a": 10.401, "c": 15.326}, "sites": [["Ba", "3a", 0, 0, 0.0011], ["Y", "3a", 0, 0, 0.3341], ["Mg", "3a", 0, 0, 0.5622], ["Mg", "3a", 0, 0, 0.7591], ["Mg", "9b", 0.1671, 0.8329, 0.4969], ["Mg", "9b", 0.1692, 0.8308, 0.1487], ["Mg", "9b", 0.1733, 0.8267, 0.8448], ["Mg", "18c", 0.0375, 0.3666, 0.3301]], "relaxed_in": "r²SCAN", "starting_structure": "a calculated one from the Alexandria database"}, "values": {"sites": {"Ba": {"Vzz_1e21_V_per_m2": -0.7, "asymmetry": 0.0, "isotope": "137Ba", "quadrupole_coupling_size_MHz": 3.97, "highest_NQR_line_MHz": 1.99}, "Y": {"Vzz_1e21_V_per_m2": 0.05, "asymmetry": 0.0}, "Mg1": {"Vzz_1e21_V_per_m2": -0.24, "asymmetry": 0.0, "Vzz_axis": "along c (towards a neighbouring Mg)", "isotope": "25Mg", "quadrupole_coupling_size_MHz": 1.14, "highest_NQR_line_MHz": 0.343}, "Mg2": {"Vzz_1e21_V_per_m2": 0.07, "asymmetry": 0.0, "Vzz_axis": "along c (towards a neighbouring Mg)", "isotope": "25Mg", "quadrupole_coupling_size_MHz": 0.345, "highest_NQR_line_MHz": 0.104}, "Mg3": {"Vzz_1e21_V_per_m2": 0.28, "asymmetry": 0.83, "Vzz_axis": "towards a neighbouring Mg", "isotope": "25Mg", "quadrupole_coupling_size_MHz": 1.35, "highest_NQR_line_MHz": 0.367}, "Mg4": {"Vzz_1e21_V_per_m2": -0.58, "asymmetry": 0.5, "Vzz_axis": "at right angles to c", "isotope": "25Mg", "quadrupole_coupling_size_MHz": 2.8, "highest_NQR_line_MHz": 0.805}, "Mg5": {"Vzz_1e21_V_per_m2": -0.64, "asymmetry": 0.87, "Vzz_axis": "at right angles to c", "isotope": "25Mg", "quadrupole_coupling_size_MHz": 3.07, "highest_NQR_line_MHz": 0.829}, "Mg6": {"Vzz_1e21_V_per_m2": 0.6, "asymmetry": 0.69, "Vzz_axis": "at right angles to c", "isotope": "25Mg", "quadrupole_coupling_size_MHz": 2.9, "highest_NQR_line_MHz": 0.809}}}, "ground_state": {"method": "r²SCAN", "program": "dft", "energy_above_hull_meV_per_atom": 15, "magnetic_order": "none"}, "notes_on_the_results": {"notes": ["At Mg1, a coarser mesh of k-points changes the gradient by 8%.", "At Mg2, a coarser mesh of k-points changes the gradient by 23%.", "At Mg3, a coarser mesh of k-points changes the gradient by 8%.", "At Ba and Y, a coarser mesh of k-points may change the gradient by up to a quarter, or by 0.04 × 10²¹ V/m² where it is small.", "Where the asymmetry is near 1, Vzz's sign and axis say little."]}, "run_times": {"this_property": ["r²SCAN single point with electric field gradients, 2 runs (19 atoms): 16 s (200 k-points) and 28 s (500 k-points) on 16 vCPUs (AMD EPYC)."]}}